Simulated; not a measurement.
{"formula": "C10H9F3N2O", "space_group": "P2_1", "property": "electric field gradients and quadrupole couplings", "method": {"name": "r²SCAN+rVV10", "program": "dft", "known_error": "In our tests on 74 crystals, 83 quadrupole couplings of various elements lay typically 10% from the measured ones, and within 25% four times in five, though small ones can be far off."}, "notes": ["The gradients are for atoms at rest. Vzz is the tensor's principal value of largest size. A coupling is the size of eQVzz/h, for the isotope's tabulated quadrupole moment Q (Stone, IAEA, INDC(NDS)-0833, 2021). A site's number counts its element's sites in the structure's order.", "Our tests had no ²H, and no ¹⁴N in a molecule. Where water or a CH₃, NH₃ or NH₄ group turns, a measured coupling is an average, and can be far smaller.", "The remaining notes are on the crystal's structure and ground state.", "In a crystal of molecules, the gap in r²SCAN+rVV10 was typically 35 to 45% narrower than by G₀W₀ in our tests."], "caution": "Some of these results are doubtful; see the notes after them.", "values": {"sites": {"C1": {"Vzz_1e21_V_per_m2": 3.13, "asymmetry": 0.08}, "C2": {"Vzz_1e21_V_per_m2": 2.82, "asymmetry": 0.23}, "C3": {"Vzz_1e21_V_per_m2": -4.48, "asymmetry": 0.02}, "C4": {"Vzz_1e21_V_per_m2": 1.15, "asymmetry": 0.51}, "C5": {"Vzz_1e21_V_per_m2": 3.19, "asymmetry": 0.07}, "C6": {"Vzz_1e21_V_per_m2": 2.3, "asymmetry": 0.6}, "C7": {"Vzz_1e21_V_per_m2": 1.81, "asymmetry": 0.78}, "C8": {"Vzz_1e21_V_per_m2": 2.21, "asymmetry": 0.82}, "C9": {"Vzz_1e21_V_per_m2": 3.22, "asymmetry": 0.04}, "C10": {"Vzz_1e21_V_per_m2": 2.77, "asymmetry": 0.21}, "H1": {"Vzz_1e21_V_per_m2": 2.87, "asymmetry": 0.06, "isotope": "2H", "quadrupole_coupling_size_MHz": 0.198, "highest_NQR_line_MHz": 0.151}, "H2": {"Vzz_1e21_V_per_m2": 2.71, "asymmetry": 0.03, "isotope": "2H", "quadrupole_coupling_size_MHz": 0.187, "highest_NQR_line_MHz": 0.142}, "H3": {"Vzz_1e21_V_per_m2": 2.88, "asymmetry": 0.08, "isotope": "2H", "quadrupole_coupling_size_MHz": 0.199, "highest_NQR_line_MHz": 0.153}, "H4": {"Vzz_1e21_V_per_m2": 2.89, "asymmetry": 0.06, "isotope": "2H", "quadrupole_coupling_size_MHz": 0.2, "highest_NQR_line_MHz": 0.153}, "H5": {"Vzz_1e21_V_per_m2": 2.74, "asymmetry": 0.04, "isotope": "2H", "quadrupole_coupling_size_MHz": 0.19, "highest_NQR_line_MHz": 0.144}, "H6": {"Vzz_1e21_V_per_m2": 2.87, "asymmetry": 0.06, "isotope": "2H", "quadrupole_coupling_size_MHz": 0.199, "highest_NQR_line_MHz": 0.152}, "H7": {"Vzz_1e21_V_per_m2": 2.87, "asymmetry": 0.17, "isotope": "2H", "quadrupole_coupling_size_MHz": 0.199, "highest_NQR_line_MHz": 0.158}, "H8": {"Vzz_1e21_V_per_m2": 2.84, "asymmetry": 0.05, "isotope": "2H", "quadrupole_coupling_size_MHz": 0.196, "highest_NQR_line_MHz": 0.15}, "H9": {"Vzz_1e21_V_per_m2": 3.11, "asymmetry": 0.23, "isotope": "2H", "quadrupole_coupling_size_MHz": 0.215, "highest_NQR_line_MHz": 0.174}, "O": {"Vzz_1e21_V_per_m2": 16.0, "asymmetry": 0.95, "isotope": "17O", "quadrupole_coupling_size_MHz": 9.9, "highest_NQR_line_MHz": 2.64}, "N1": {"Vzz_1e21_V_per_m2": -11.6, "asymmetry": 0.55, "Vzz_axis": "at 72° to the line to its nearest atom, an H", "isotope": "14N", "quadrupole_coupling_size_MHz": 5.74, "highest_NQR_line_MHz": 5.1}, "N2": {"Vzz_1e21_V_per_m2": -8.93, "asymmetry": 0.48, "Vzz_axis": "at 38° to its shortest bond (to C)", "isotope": "14N", "quadrupole_coupling_size_MHz": 4.41, "highest_NQR_line_MHz": 3.84}, "F1": {"Vzz_1e21_V_per_m2": 27.3, "asymmetry": 0.04}, "F2": {"Vzz_1e21_V_per_m2": 26.9, "asymmetry": 0.04}, "F3": {"Vzz_1e21_V_per_m2": 27.2, "asymmetry": 0.01}}}, "structure": {"cell": {"a": 9.002, "b": 5.303, "c": 10.361, "beta": 110.46}, "sites": [["C", "2a", 0.1515, 0, 0.0376], ["C", "2a", 0.1627, 0.9438, 0.9104], ["C", "2a", 0.1985, 0.6981, 0.4013], ["C", "2a", 0.2063, 0.7826, 0.6481], ["C", "2a", 0.2361, 0.2015, 0.1144], ["C", "2a", 0.2596, 0.088, 0.8584], ["C", "2a", 0.2749, 0.0184, 0.7284], ["C", "2a", 0.2978, 0.7739, 0.5487], ["C", "2a", 0.3308, 0.3489, 0.0627], ["C", "2a", 0.3436, 0.2924, 0.9364], ["H", "2a", 0.077, 0.8848, 0.0763], ["H", "2a", 0.0791, 0.8052, 0.5936], ["H", "2a", 0.0964, 0.7856, 0.8517], ["H", "2a", 0.2299, 0.2428, 0.2148], ["H", "2a", 0.2241, 0.6124, 0.7107], ["H", "2a", 0.3959, 0.5069, 0.1222], ["H", "2a", 0.4071, 0.4604, 0.6358], ["H", "2a", 0.4217, 0.4032, 0.8991], ["H", "2a", 0.4372, 0.0698, 0.515], ["O", "2a", 0.4325, 0.6173, 0.5952], ["N", "2a", 0.3433, 0.0339, 0.5458], ["N", "2a", 0.3509, 0.1508, 0.6668], ["F", "2a", 0.0694, 0.844, 0.3471], ["F", "2a", 0.1482, 0.4582, 0.3956], ["F", "2a", 0.2852, 0.7155, 0.3191]], "relaxed_in": "r²SCAN+rVV10", "starting_structure": "a measured one from the Crystallography Open Database"}, "ground_state": {"method": "r²SCAN+rVV10", "program": "dft", "energy_above_hull_meV_per_atom": 319, "magnetic_order": "none"}, "notes_on_the_results": {"notes": ["By Löwdin's projections, N1's p orbital along the axis of Vzz holds 1.69 electrons, and the two across it 1.14 each on average; N2's p orbital along the axis of Vzz holds 1.52 electrons, and the two across it 1.12 each on average. These counts move charge from anions to cations, so they compare only between sites with like neighbours, and to about 0.03 electron. In our tests such counts followed large changes of a gradient, but not always those of about 10%.", "Where the asymmetry is near 1, Vzz's sign and axis say little.", "The remaining notes are on the crystal's structure and ground state.", "Its volume ends 5% smaller than in the measured structure from which it began. The calculation leaves out thermal and zero-point expansion."]}, "run_times": {"this_property": ["r²SCAN+rVV10 single point with electric field gradients (50 atoms, 96 k-points): 24 s on 16 vCPUs (AMD EPYC).", "r²SCAN+rVV10 single point (50 atoms, 96 k-points): 21 s on 16 vCPUs (AMD EPYC).", "Together these used 12 vCPU-minutes."]}}